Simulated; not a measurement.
{"formula": "MoS2", "space_group": "P-6m2", "property": "Pockels effect", "method": {"name": "r²SCAN perturbation theory for χ⁽²⁾, the Raman tensors and the Born charges, and r²SCAN+rVV10 finite displacements for the vibrations at Γ, in a clamped cell at 0 K and at low optical frequency", "program": "The DFT code, with our own scripts for combining those by Veithen, Gonze and Ghosez's formula", "known_error": "In our tests on three crystals whose gaps in r²SCAN are under 1.5 eV, CdSe's r was 0.9 times the measured one, GaAs's 1.4 times, and CuCl's had the wrong sign."}, "notes": ["r is in Voigt's notation, with x along a and z along c. Symmetry gives the entries that aren't listed, and all change sign in the inverted crystal.", "Each largest value is over all polarisations of the light and directions of the field. The field's sense, which isn't given, is the one that makes r positive, and its parts' signs follow that.", "A field E changes the refractive index n by −n³rE/2.", "The remaining notes are on the crystal's structure and ground state.", "The gap in r²SCAN+rVV10 is typically 20 to 30% too narrow, by our tests."], "caution": "The crystal's structure or ground state is in some doubt; see the notes after the results.", "structure": {"cell": {"a": 3.172, "c": 19.241}, "sites": [["Mo", "1a", 0, 0, 0], ["Mo", "2h", "1/3", "2/3", 0.3232], ["S", "2g", 0, 0, 0.2423], ["S", "2g", 0, 0, 0.404], ["S", "2h", "1/3", "2/3", 0.0809]], "relaxed_in": "r²SCAN+rVV10", "starting_structure": "a calculated one from the Alexandria database"}, "values": {"largest_r_pm_per_V": 0.03, "largest_n3r_pm_per_V": 1.58, "largest_n3r_over_the_permittivity_along_the_field_pm_per_V": 0.12, "of_the_largest_r": {"light_polarised": "along a", "field": "at θ = 90° from z and φ = 90° from x", "electrons_part_pm_per_V": 0.0, "ions_part_pm_per_V": 0.03, "clamped_permittivity_along_the_field": 14.3, "vibrations_that_give_most": [{"frequency_cm-1": 384, "part_pm_per_V": 0.07, "kinetic_energy": "60% on S and 40% on Mo"}, {"frequency_cm-1": 384, "part_pm_per_V": -0.04, "kinetic_energy": "60% on S and 40% on Mo"}]}, "of_the_largest_n3r_over_the_permittivity": {"light_polarised": "along a", "field": "at θ = 48° from z and φ = 90° from x", "refractive_index": 3.772, "r_pm_per_V": 0.02, "electrons_part_pm_per_V": 0.0, "ions_part_pm_per_V": 0.02, "clamped_permittivity_along_the_field": 10.1, "vibrations_that_give_most": [{"frequency_cm-1": 384, "part_pm_per_V": 0.05, "kinetic_energy": "60% on S and 40% on Mo"}, {"frequency_cm-1": 384, "part_pm_per_V": -0.03, "kinetic_energy": "60% on S and 40% on Mo"}]}, "r_pm_per_V": {"r22": -0.03}, "electrons_parts_pm_per_V": {"r22": 0.0}, "ions_parts_pm_per_V": {"r22": -0.03}, "refractive_indices_for_light_polarised": {"across c": 3.772, "along c": 2.244}}, "measured": ["Measured on MoS2 (molybdenite, P63/mmc): refractive index 4.336 (in the basal plane).", "Measured on MoS2 (molybdenite, P63/mmc): refractive index 4.7 (at 589.3 nm).", "Measured on MoS2 (layered, uniaxial, P63/mmc): refractive index 4.07 (at 1550 nm, in the basal plane, spectroscopic ellipsometry).", "Measured on MoS2 (hexagonal, P63/mmc): refractive index 4.7 (at 589 nm, single value for anisotropic crystal)."], "ground_state": {"method": "r²SCAN+rVV10", "program": "dft", "energy_above_hull_meV_per_atom": 8, "magnetic_order": "none"}, "notes_on_the_results": {"notes": ["The electrons' response keeps r²SCAN's own gap, which is about 1.2 eV on its k-mesh, though a mesh can miss the band edges. The cell is clamped, as above its acoustic resonances, so the part that a piezoelectric strain adds is left out.", "The product n³r is largest for about the same light and field as r.", "The remaining notes are on the crystal's structure and ground state.", "In a separate calculation of its elastic constants at 0 K, a strain lowered the structure's energy, so it came out mechanically unstable. These values are for it undistorted.", "The crystal lies 8 meV per atom above another structure of this formula, a measured one (COD 1531960) in space group P6_3/mmc."]}, "run_times": {"this_property": ["r²SCAN DFPT Raman tensors and χ⁽²⁾ with their ground state (9 atoms, 98 k-points, 200-point k-mesh for the density and further k-points of its own for the field's response): 3.3 min on 16 vCPUs (Intel Xeon).", "r²SCAN+rVV10 finite-difference Γ-point phonons with their ground state (9 atoms, 162 k-points): 35 s on 16 vCPUs (Intel Xeon).", "r²SCAN DFPT permittivity and Born charges with their ground state (9 atoms, 162 k-points, further k-points of its own for the field's response): 11 s on 16 vCPUs (Intel Xeon).", "Together these used 65 vCPU-minutes."]}}